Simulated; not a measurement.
{"material": "amorphous Co₅₇Cr₃₀B₁₃", "nominal_atomic_percent": {"B": 13.0, "Co": 57.0, "Cr": 30.0}, "how_its_cells_were_made": "The learned potential PET-OMat-S 1.0 cooled 4 melts of about 100 atoms (starting temperature 2500 to 2600 K) at 68 to 210 K/ps, with its pressure corrected to DFT's, to 45% of their starting temperature, and then to 300 K in a few ps. VASP, in r²SCAN at one k-point, with collinear spin from a ferromagnetic start, then relaxed each glass's atoms and volume at 0 K. So fast a quench leaves more disorder than a real glass has, and the composition may really crystallise or unmix.", "cell": "Number 4 of 4. One cell's values scatter about the glass's.", "atoms_in_the_cell": {"B": 13, "Co": 57, "Cr": 30}, "structure": {"method": "A learned potential's quench, relaxed in r²SCAN by VASP.", "cubic_cell_side_angstrom": 10.261, "positions_angstrom": {"B": [[6.75, 0.39, 7.99], [1.21, 10.05, 2.16], [8.13, 2.37, 7.21], [9.32, 7.07, 9.92], [5.37, 6.36, 8.5], [1.54, 0.92, 5.83], [8.98, 3.41, 2.12], [3.17, 0.03, 8.64], [2.01, 6.48, 8.46], [2.39, 3.67, 2.93], [8.48, 7.48, 6.34], [9.64, 3.81, 5.85], [3.07, 10.24, 1.8]], "Co": [[0.03, 8.52, 1.06], [7.72, 4.11, 8.27], [8.88, 0.62, 7.74], [2.03, 1.76, 2.16], [2.1, 7.21, 6.46], [8.58, 5.51, 6.4], [5.31, 4.41, 9.29], [1.39, 2.38, 10.03], [1.95, 8.5, 8.79], [9.79, 1.78, 5.93], [10.09, 1.71, 1.8], [7.69, 9.04, 7.18], [4.21, 4.19, 3.66], [2.76, 2.28, 4.49], [7.11, 0.91, 5.92], [4.56, 9.27, 2.92], [1.6, 4.53, 9.22], [7.57, 7.05, 4.58], [6.27, 5.12, 4.55], [7.64, 3.41, 5.66], [2.94, 5.67, 2.19], [9.43, 3.31, 0.09], [7.82, 8.01, 0.67], [7.69, 9.97, 9.75], [9.93, 2.93, 8.14], [5.21, 9.72, 7.02], [2.66, 9.56, 6.68], [1.15, 0.83, 8.01], [7.75, 1.75, 1.36], [2.15, 5.02, 4.67], [4.02, 6.01, 5.63], [3.92, 3.74, 6.06], [3.88, 9.16, 10.24], [6.85, 8.56, 2.78], [3.21, 3.61, 0.93], [9.67, 0.98, 9.93], [1.04, 6.57, 0.05], [5.48, 2.58, 0.42], [8.91, 7.52, 2.79], [8.69, 10.01, 2.13], [4.05, 8.35, 5.35], [5.27, 7.63, 1.25], [0.89, 4.1, 1.49], [4.62, 0.45, 4.96], [7.06, 6.11, 2.34], [6.23, 9.01, 4.96], [9.09, 5.65, 1.13], [5.13, 0.78, 9.03], [0.49, 8.72, 3.45], [9.58, 5.22, 9.05], [6.6, 6.18, 10.16], [3.95, 7.72, 7.82], [3.51, 1.29, 0.29], [7.8, 6.85, 8.35], [2.4, 7.42, 4.12], [6.55, 0.59, 3.44], [3.53, 5.24, 7.84]], "Cr": [[1.58, 10.2, 0.13], [1.58, 3.08, 6.55], [4.91, 6.83, 3.52], [10.25, 6.86, 5.03], [5.91, 8.44, 9.1], [0.68, 6.25, 2.7], [3.48, 2.86, 8.65], [0.38, 0.81, 3.96], [6.12, 7.15, 6.56], [3.47, 1.45, 6.83], [0.46, 3.29, 3.91], [9.79, 8.97, 8.99], [7.32, 4.09, 0.67], [7.42, 2.02, 9.31], [8.6, 9.45, 4.68], [6.66, 3.38, 2.85], [2.44, 8.08, 1.7], [3.63, 6.42, 10.05], [5.15, 4.94, 1.57], [2.49, 10.08, 4.02], [5.87, 0.08, 1.07], [5.96, 4.89, 6.92], [0.79, 5.16, 6.9], [5.53, 2.56, 4.82], [5.85, 2.51, 7.41], [0.23, 9.28, 6.22], [10.2, 7.18, 7.77], [4.42, 1.75, 2.62], [8.81, 4.87, 3.8], [8.44, 1.97, 3.83]]}}, "density": {"method": "The volume that VASP's r²SCAN gave after the learned potential's quench.", "known_error": "Against 31 measured amorphous metals it was 3% high on average, and its root-mean-square error in a change was 9%.", "g_per_cm3": 7.78}}